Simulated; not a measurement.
{"series": "V in place of Co at the dislocations of Co", "what_changes": "the dislocation", "about": "These values are gathered from the members' own records, and the series may have further members that aren't given here. A pair of members is compared in the methods that have both. The methods disagree on it if two put it in opposite orders, each by more than any stated margin, and it's otherwise too close to tell if one is within that margin. Signs are counted likewise. A percentage is null where the mean size is within the margin. Agreement between methods doesn't show that they're right.", "quantities": [{"quantity": "the binding energy at the best place found, in eV (positive for attraction)", "methods_and_checks": ["Plane-wave PAW DFT, on periodic arrays of dislocations 1 to 4 nm apart. PBEsol relaxed the structures, or RPBE those of Fe, Co and Ni, and the other methods are single points. This kind of calculation narrowly missed its check against measurements. r²SCAN gave 9 of 13 bindings within a factor of 1.5 (median error 18%), while H in Al, N in Fe, O in Ta and Ag in Al were 36 to 70% too weak. Differences between like cases had 13 of 16 signs right, but a median error of 53%, where 50% was allowed. That covers only the hosts Al, Fe, Ni, Cu, Ag, Ta and W."], "members": [{"member": "basal ⟨a⟩ edge dislocation", "note": "Its record lists doubts.", "RPBE": 0.07, "r²SCAN": 0.05}, {"member": "prismatic ⟨a⟩ edge dislocation", "note": "Its record lists doubts.", "RPBE": 0.3}]}]}